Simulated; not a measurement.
{"material": "SrSnO₃/Ba₀.₅Sr₀.₅ZrO₃ on Ba₀.₅Sr₀.₅ZrO₃(001)", "family": "junctions of perovskite oxides", "design": {"substrate": "Ba0.5Sr0.5ZrO3", "face": "001", "first": "SrSnO3", "second": "Ba0.5Sr0.5ZrO3"}, "junction": "SrSnO₃/Ba₀.₅Sr₀.₅ZrO₃ on Ba₀.₅Sr₀.₅ZrO₃(001)", "structure": "perovskite", "substrate": "Ba₀.₅Sr₀.₅ZrO₃", "face": "(001)", "method": {"program": "dft", "version": "0.2.0 for most permittivities and relaxations of superlattices", "settings": "PAW at 520 eV. Each layer is relaxed in r²SCAN as a strained bulk crystal. Its band edges are those of a dielectric-dependent hybrid, which is PBE0 with its share of exact exchange set once to the inverse of the layer's electronic permittivity in r²SCAN. r²SCAN adds the shifts from a finer k-mesh and from spin–orbit coupling. The potentials at the atoms of an r²SCAN superlattice line up the two layers, whose middles are held while the interfaces relax, and the barriers are the mean of its two interfaces'."}, "check_against_measurements": {"summary": "The barrier for holes was compared with five measured junctions (Schafranek et al., 2011; Treske et al., 2015; Baniecki et al., 2017; Kim et al., 2019; Hoffmann et al., 2026), which are too few for a verdict. Two of the five are photoemission values that their authors think 0.3 and 0.4 eV too small, and two more junctions were left out since laboratories disagree. Its mean error was 0.58 eV in a value, more than the measured values' mean size of 0.34 eV, and 0.43 eV in a change between two junctions, which beats predicting no change (0.73 eV) only through one of the five. Two barriers calculated as 1.1 eV were measured as 0.16 and 0.30 eV, and one calculated as −0.54 eV as 0.15 eV. HSE06, which hadn't been chosen beforehand, did better on the same five, with 0.37 eV in a value and 0.16 eV in a change. The barrier for electrons did worse than predicting no change, with a mean error of 1.2 eV on six junctions, whose values were derived from valence offsets and gaps, or from tunnelling fits that their authors call underestimates (Kim et al., 2017 and 2019; Cho et al., 2021). Alloys and the gaps are unchecked.", "properties": {"barrier for holes": {"bar": "missed, with too few cases, an error in a change of 0.43 eV, against a bar of 0.35 and 0.73 for predicting no change, and an error in a value of 0.58 eV, against a bar of 0.17", "least_change_taken_as_resolved": "0.75 eV"}}, "failed": {"barrier for electrons": "an error in a change of 0.83 eV, against a bar of 0.13 and 0.27 for predicting no change"}}, "warnings": "An alloy is one small ordered cell, the interfaces are undoped, and the atoms don't vibrate. Whether a layer could be grown, or would relax its strain, separate or take another structure, is untested. Each bulk layer keeps a centre of inversion, so a ferroelectric is calculated unpolarised. The superlattice's free planes can polarise. In five junctions with a titanate, barring their moves in the plane changed the r²SCAN line-up by up to 0.05 eV. Relaxed in the DFT code's r²SCAN, eleven alloys' lattice constants lay from 0.1% below to 0.8% above the interpolated ones, so an alloy's strains can be out by that much. Two B cations in equal amounts are in rock-salt order, whose gap may be far from a random alloy's. The layers share an AO plane at one interface and a BO₂ plane at the other, and the barriers are the mean of the two. Those planes leave no charge even where the cations' valences differ, so any electron gas is left out.", "definitions": "The barrier for electrons is the second layer's conduction edge less the first's, and that for holes is the first's valence edge less the second's. Of the four methods, the last is the result, and the only one that the check against measurements speaks of. The substrate only sets the lattice in the plane. Strain is positive under tension, against a lattice that in an alloy is interpolated linearly between calculated ones.", "barriers_from_the_first_layer_into_the_second_eV": {"r²SCAN": {"electrons": 1.647, "holes": 0.045}, "HSE06": {"electrons": 1.836, "holes": -0.043}, "dielectric-dependent hybrid": {"electrons": 1.827, "holes": -0.133}, "that hybrid with spin–orbit coupling": {"electrons": 1.816, "holes": -0.134}}, "calculated_alignment": "staggered (type II)", "layers": [{"material": "SrSnO₃", "is_an_ordered_model_of_an_alloy": false, "strains_along_the_cell_vectors_in_the_plane_percent": [2.74, 2.74], "principal_strains_in_the_plane_percent": [2.74, 2.74], "strain_along_the_growth_percent": -1.91, "mean_bonds_A": {"Sn–O": 2.085}, "mean_B_O_B_angles_degrees": {"in the plane": 160.3, "across the plane": 154.5}, "electronic_permittivity_r2scan": 4.1, "share_of_exact_exchange": 0.244, "orbitals_of_the_edges_r2scan": {"valence": {"O 2p": 0.992, "Sr 4p": 0.005}, "conduction": {"O 2s": 0.218, "O 2p": 0.241, "Sn 5s": 0.443, "Sr 4s": 0.007, "Sr 5s": 0.091}}, "gap_eV": {"r²SCAN": 2.27, "HSE06": 3.149, "dielectric-dependent hybrid": 3.81, "that hybrid with spin–orbit coupling": 3.814}, "structure_before_relaxing_A": {"symbols": ["O", "O", "O", "O", "O", "O", "O", "O", "O", "O", "O", "O", "Sn", "Sn", "Sn", "Sn", "Sr", "Sr", "Sr", "Sr"], "cell": [[5.88, 0.0, 0.0], [0.0, 5.88, 0.0], [0.0, 0.0, 7.96363]], "positions": [[1.323, 1.617, -0.19908], [4.263, 1.323, 0.19908], [1.617, 4.557, -0.19908], [4.557, 4.263, 0.19908], [0.294017, 0.0, 1.990907], [2.645983, 2.94, 1.990907], [1.323, 1.617, 4.180894], [4.263, 1.323, 3.782735], [1.617, 4.557, 4.180894], [4.557, 4.263, 3.782735], [-0.294017, 0.0, 5.972722], [3.234017, 2.94, 5.972722], [0.0, 0.0, 0.0], [2.94, 2.94, 0.0], [0.0, 0.0, 3.981815], [2.94, 2.94, 3.981815], [2.94, 0.0, 1.990907], [0.0, 2.94, 1.990907], [2.94, 0.0, 5.972722], [0.0, 2.94, 5.972722]]}, "structure_after_relaxing_A": {"symbols": ["O", "O", "O", "O", "O", "O", "O", "O", "O", "O", "O", "O", "Sn", "Sn", "Sn", "Sn", "Sr", "Sr", "Sr", "Sr"], "cell": [[5.88, 0.0, 0.0], [0.0, 5.88, 0.0], [0.0, 0.0, 7.93965]], "positions": [[1.326332, 1.611279, 7.639762], [4.266332, 1.328721, 0.299888], [1.613668, 4.551279, 7.639762], [4.553668, 4.268721, 0.299888], [0.437988, 0.09704, 1.984913], [2.502012, 3.03704, 1.984913], [1.326332, 1.611279, 4.269713], [4.266332, 1.328721, 3.669937], [1.613668, 4.551279, 4.269713], [4.553668, 4.268721, 3.669937], [5.442012, -0.09704, 5.954738], [3.377988, 2.84296, 5.954738], [0.0, 0.0, 0.0], [2.94, 2.94, 0.0], [0.0, 0.0, 3.969825], [2.94, 2.94, 3.969825], [2.972903, -0.14953, 1.984913], [-0.032903, 2.79047, 1.984913], [2.907097, 0.14953, 5.954738], [0.032903, 3.08953, 5.954738]]}}, {"material": "Ba₀.₅Sr₀.₅ZrO₃", "is_an_ordered_model_of_an_alloy": true, "strains_along_the_cell_vectors_in_the_plane_percent": [0.0, 0.0], "principal_strains_in_the_plane_percent": [0.0, 0.0], "strain_along_the_growth_percent": 0.06, "mean_bonds_A": {"Zr–O": 2.102}, "mean_B_O_B_angles_degrees": {"in the plane": 164.9, "across the plane": 162.2}, "electronic_permittivity_r2scan": 4.37, "share_of_exact_exchange": 0.229, "orbitals_of_the_edges_r2scan": {"valence": {"O 2p": 0.995}, "conduction": {"O 2p": 0.019, "Zr 4d": 0.981}}, "gap_eV": {"r²SCAN": 3.962, "HSE06": 4.942, "dielectric-dependent hybrid": 5.503, "that hybrid with spin–orbit coupling": 5.496}, "structure_before_relaxing_A": {"symbols": ["O", "O", "O", "O", "O", "O", "O", "O", "O", "O", "O", "O", "Zr", "Zr", "Zr", "Zr", "Ba", "Sr", "Ba", "Sr"], "cell": [[5.88, 0.0, 0.0], [0.0, 5.88, 0.0], [0.0, 0.0, 8.315]], "positions": [[1.323, 1.617, -0.207889], [4.263, 1.323, 0.207889], [1.617, 4.557, -0.207889], [4.557, 4.263, 0.207889], [0.29398, 0.0, 2.07875], [2.64602, 2.94, 2.07875], [1.323, 1.617, 4.365389], [4.263, 1.323, 3.949611], [1.617, 4.557, 4.365389], [4.557, 4.263, 3.949611], [-0.29398, 0.0, 6.23625], [3.23398, 2.94, 6.23625], [0.0, 0.0, 0.0], [2.94, 2.94, 0.0], [0.0, 0.0, 4.1575], [2.94, 2.94, 4.1575], [2.94, 0.0, 2.07875], [0.0, 2.94, 2.07875], [2.94, 0.0, 6.23625], [0.0, 2.94, 6.23625]]}, "structure_after_relaxing_A": {"symbols": ["O", "O", "O", "O", "O", "O", "O", "O", "O", "O", "O", "O", "Zr", "Zr", "Zr", "Zr", "Ba", "Sr", "Ba", "Sr"], "cell": [[5.88, 0.0, 0.0], [0.0, 5.88, 0.0], [0.0, 0.0, 8.320197]], "positions": [[1.317012, 1.623111, 8.009708], [4.28712, 1.347071, 0.016432], [1.59288, 4.532929, 8.303765], [4.562988, 4.256889, 0.31049], [0.19036, 0.260684, 2.080049], [2.66041, 2.770754, 2.080049], [1.317012, 1.623111, 4.470588], [4.28712, 1.347071, 4.143666], [1.59288, 4.532929, 4.176531], [4.562988, 4.256889, 3.849609], [5.68964, -0.260684, 6.240148], [3.21959, 3.109246, 6.240148], [-0.0, 0.0, 0.0], [2.94, 2.94, 0.0], [-0.0, 0.0, 4.160099], [2.94, 2.94, 4.160099], [2.973839, -0.037858, 2.080049], [0.04329, 2.884659, 2.080049], [2.906161, 0.037858, 6.240148], [-0.04329, 2.995341, 6.240148]]}}], "superlattice": {"thicknesses_A": {"Ba₀.₅Sr₀.₅ZrO₃": 22.9, "SrSnO₃": 25.8}, "atoms_held": [1, 3, 6, 8, 11, 14, 17, 20, 23, 26, 29, 31, 34, 36, 39, 42, 45, 48, 51, 53, 56, 59, 63, 66, 70, 73, 76, 79, 82, 85, 89, 92, 95, 98, 102, 105, 108, 111, 115, 118], "structure_before_relaxing_A": {"symbols": ["O", "O", "O", "O", "O", "O", "O", "O", "O", "O", "O", "O", "O", "O", "O", "O", "O", "O", "O", "O", "O", "O", "O", "O", "O", "O", "O", "O", "O", "O", "O", "O", "O", "Zr", "Zr", "Zr", "Zr", "Zr", "Zr", "Zr", "Zr", "Zr", "Zr", "Zr", "Ba", "Ba", "Ba", "Sr", "Sr", "Sr", "Ba", "Ba", "Sr", "Sr", "Sr", "O", "O", "O", "O", "O", "O", "O", "O", "O", "O", "O", "O", "O", "O", "O", "O", "O", "O", "O", "O", "O", "O", "O", "O", "O", "O", "O", "O", "O", "O", "O", "O", "O", "O", "O", "O", "O", "O", "O", "Sn", "Sn", "Sn", "Sn", "Sn", "Sn", "Sn", "Sn", "Sn", "Sn", "Sn", "Sn", "Sn", "Sr", "Sr", "Sr", "Sr", "Sr", "Sr", "Sr", "Sr", "Sr", "Sr", "Sr", "Sr", "Sr"], "cell": [[5.88, 0.0, 0.0], [0.0, 5.88, 0.0], [0.0, 0.0, 48.684404]], "positions": [[1.317012, 1.623111, 48.373915], [1.317012, 1.623111, 8.009708], [1.317012, 1.623111, 16.329905], [4.28712, 1.347071, 8.336629], [4.28712, 1.347071, 16.656826], [1.59288, 4.532929, 48.667972], [1.59288, 4.532929, 8.303765], [1.59288, 4.532929, 16.623962], [4.562988, 4.256889, 8.630687], [4.562988, 4.256889, 16.950884], [0.19036, 0.260684, 2.080049], [0.19036, 0.260684, 10.400246], [0.19036, 0.260684, 18.720443], [2.66041, 2.770754, 2.080049], [2.66041, 2.770754, 10.400246], [2.66041, 2.770754, 18.720443], [1.317012, 1.623111, 4.470588], [1.317012, 1.623111, 12.790785], [1.317012, 1.623111, 21.110982], [4.28712, 1.347071, 4.143666], [4.28712, 1.347071, 12.463863], [4.28712, 1.347071, 20.78406], [1.59288, 4.532929, 4.176531], [1.59288, 4.532929, 12.496728], [1.59288, 4.532929, 20.816925], [4.562988, 4.256889, 3.849609], [4.562988, 4.256889, 12.169806], [4.562988, 4.256889, 20.490003], [5.68964, 5.619316, 6.240148], [5.68964, 5.619316, 14.560345], [3.21959, 3.109246, 6.240148], [3.21959, 3.109246, 14.560345], [3.21959, 3.109246, 22.880542], [0.0, 0.0, -0.0], [0.0, 0.0, 8.320197], [0.0, 0.0, 16.640394], [2.94, 2.94, 8.320197], [2.94, 2.94, 16.640394], [0.0, 0.0, 4.160099], [0.0, 0.0, 12.480296], [0.0, 0.0, 20.800493], [2.94, 2.94, 4.160099], [2.94, 2.94, 12.480296], [2.94, 2.94, 20.800493], [2.973839, 5.842142, 2.080049], [2.973839, 5.842142, 10.400246], [2.973839, 5.842142, 18.720443], [0.04329, 2.884659, 2.080049], [0.04329, 2.884659, 10.400246], [0.04329, 2.884659, 18.720443], [2.906161, 0.037858, 6.240148], [2.906161, 0.037858, 14.560345], [5.83671, 2.995341, 6.240148], [5.83671, 2.995341, 14.560345], [5.83671, 2.995341, 22.880542], [1.326332, 1.611279, 24.565566], [1.326332, 1.611279, 32.505216], [1.326332, 1.611279, 40.444866], [4.266332, 1.328721, 25.165342], [4.266332, 1.328721, 33.104992], [4.266332, 1.328721, 41.044642], [4.266332, 1.328721, 0.299888], [1.613668, 4.551279, 24.565566], [1.613668, 4.551279, 32.505216], [1.613668, 4.551279, 40.444866], [4.553668, 4.268721, 25.165342], [4.553668, 4.268721, 33.104992], [4.553668, 4.268721, 41.044642], [4.553668, 4.268721, 0.299888], [0.437988, 0.09704, 26.850367], [0.437988, 0.09704, 34.790017], [0.437988, 0.09704, 42.729667], [2.502012, 3.03704, 26.850367], [2.502012, 3.03704, 34.790017], [2.502012, 3.03704, 42.729667], [1.326332, 1.611279, 29.135167], [1.326332, 1.611279, 37.074817], [1.326332, 1.611279, 45.014467], [4.266332, 1.328721, 28.535391], [4.266332, 1.328721, 36.475041], [4.266332, 1.328721, 44.414691], [1.613668, 4.551279, 29.135167], [1.613668, 4.551279, 37.074817], [1.613668, 4.551279, 45.014467], [4.553668, 4.268721, 28.535391], [4.553668, 4.268721, 36.475041], [4.553668, 4.268721, 44.414691], [5.442012, 5.78296, 22.880542], [5.442012, 5.78296, 30.820192], [5.442012, 5.78296, 38.759842], [5.442012, 5.78296, 46.699492], [3.377988, 2.84296, 30.820192], [3.377988, 2.84296, 38.759842], [3.377988, 2.84296, 46.699492], [-0.0, 0.0, 24.865454], [-0.0, 0.0, 32.805104], [-0.0, 0.0, 40.744754], [2.94, 2.94, 24.865454], [2.94, 2.94, 32.805104], [2.94, 2.94, 40.744754], [2.94, 2.94, -0.0], [-0.0, 0.0, 28.835279], [-0.0, 0.0, 36.774929], [-0.0, 0.0, 44.714579], [2.94, 2.94, 28.835279], [2.94, 2.94, 36.774929], [2.94, 2.94, 44.714579], [2.972903, 5.73047, 26.850367], [2.972903, 5.73047, 34.790017], [2.972903, 5.73047, 42.729667], [5.847097, 2.79047, 26.850367], [5.847097, 2.79047, 34.790017], [5.847097, 2.79047, 42.729667], [2.907097, 0.14953, 22.880542], [2.907097, 0.14953, 30.820192], [2.907097, 0.14953, 38.759842], [2.907097, 0.14953, 46.699492], [0.032903, 3.08953, 30.820192], [0.032903, 3.08953, 38.759842], [0.032903, 3.08953, 46.699492]]}, "structure_after_relaxing_A": {"symbols": ["O", "O", "O", "O", "O", "O", "O", "O", "O", "O", "O", "O", "O", "O", "O", "O", "O", "O", "O", "O", "O", "O", "O", "O", "O", "O", "O", "O", "O", "O", "O", "O", "O", "Zr", "Zr", "Zr", "Zr", "Zr", "Zr", "Zr", "Zr", "Zr", "Zr", "Zr", "Ba", "Ba", "Ba", "Sr", "Sr", "Sr", "Ba", "Ba", "Sr", "Sr", "Sr", "O", "O", "O", "O", "O", "O", "O", "O", "O", "O", "O", "O", "O", "O", "O", "O", "O", "O", "O", "O", "O", "O", "O", "O", "O", "O", "O", "O", "O", "O", "O", "O", "O", "O", "O", "O", "O", "O", "O", "Sn", "Sn", "Sn", "Sn", "Sn", "Sn", "Sn", "Sn", "Sn", "Sn", "Sn", "Sn", "Sn", "Sr", "Sr", "Sr", "Sr", "Sr", "Sr", "Sr", "Sr", "Sr", "Sr", "Sr", "Sr", "Sr"], "cell": [[5.88, 0.0, 0.0], [0.0, 5.88, 0.0], [0.0, 0.0, 48.684404]], "positions": [[1.430798, 1.547222, 48.428068], [1.317012, 1.623111, 8.009708], [1.31844, 1.617502, 16.343404], [4.28712, 1.347071, 8.336629], [4.298252, 1.359985, 16.717016], [1.58351, 4.487102, 48.499193], [1.59288, 4.532929, 8.303765], [1.591015, 4.532083, 16.569586], [4.562988, 4.256889, 8.630687], [4.555576, 4.258396, 16.945866], [0.250766, 0.159478, 2.095334], [0.19036, 0.260684, 10.400246], [0.244351, 0.192739, 18.728724], [2.600583, 2.872223, 2.070732], [2.66041, 2.770754, 10.400246], [2.604987, 2.867672, 18.733796], [1.313493, 1.619257, 4.455322], [1.317012, 1.623111, 12.790785], [1.327842, 1.63732, 21.096639], [4.292466, 1.355588, 4.070588], [4.28712, 1.347071, 12.463863], [4.274039, 1.330226, 20.653316], [1.588122, 4.530362, 4.25891], [1.59288, 4.532929, 12.496728], [1.658715, 4.595365, 21.033573], [4.554382, 4.255157, 3.869031], [4.562988, 4.256889, 12.169806], [4.619811, 4.225917, 20.497431], [5.666255, 5.639166, 6.245362], [5.68964, 5.619316, 14.560345], [3.229757, 3.079046, 6.233748], [3.21959, 3.109246, 14.560345], [3.33401, 2.912086, 22.862023], [0.009634, 0.012116, 0.029518], [0.0, 0.0, 8.320197], [0.000708, -0.01686, 16.645373], [2.94, 2.94, 8.320197], [2.926667, 2.942639, 16.644435], [-0.003484, -0.014172, 4.166846], [0.0, 0.0, 12.480296], [0.005429, 0.020091, 20.813968], [2.925173, 2.943143, 4.156393], [2.94, 2.94, 12.480296], [2.959508, 2.957861, 20.809535], [2.961688, 5.833581, 2.070089], [2.973839, 5.842142, 10.400246], [2.971151, 5.829364, 18.735666], [-0.012865, 2.850777, 2.093427], [0.04329, 2.884659, 10.400246], [0.006125, 2.835829, 18.705162], [2.909026, 0.043755, 6.24025], [2.906161, 0.037858, 14.560345], [5.841371, 3.000698, 6.237154], [5.83671, 2.995341, 14.560345], [5.910208, 3.074284, 22.848316], [1.323966, 1.611276, 24.529139], [1.326332, 1.611279, 32.505216], [1.324035, 1.610962, 40.440626], [4.258255, 1.316811, 25.123522], [4.266332, 1.328721, 33.104992], [4.264029, 1.322884, 41.044588], [4.368136, 1.429283, 0.217099], [1.619035, 4.555973, 24.553972], [1.613668, 4.551279, 32.505216], [1.616723, 4.55182, 40.448933], [4.558696, 4.261222, 25.168949], [4.553668, 4.268721, 33.104992], [4.557353, 4.263238, 41.044451], [4.52958, 4.29177, 0.323753], [0.436707, 0.110242, 26.837443], [0.437988, 0.09704, 34.790017], [0.439362, 0.105504, 42.727221], [2.502058, 3.024294, 26.83818], [2.502012, 3.03704, 34.790017], [2.50024, 3.023391, 42.730462], [1.323628, 1.612921, 29.130958], [1.326332, 1.611279, 37.074817], [1.332745, 1.600458, 45.028765], [4.263307, 1.323896, 28.527841], [4.266332, 1.328721, 36.475041], [4.259192, 1.3167, 44.43908], [1.618295, 4.553722, 29.121486], [1.613668, 4.551279, 37.074817], [1.614757, 4.545059, 45.008644], [4.558051, 4.263737, 28.526984], [4.553668, 4.268721, 36.475041], [4.553065, 4.259234, 44.398721], [5.488786, 5.759094, 22.858972], [5.444848, 5.781336, 30.815743], [5.442012, 5.78296, 38.759842], [5.493057, 5.773635, 46.685647], [3.37597, 2.843839, 30.81601], [3.377988, 2.84296, 38.759842], [3.368982, 2.912072, 46.704368], [-0.002043, -0.010353, 24.849416], [0.0, 0.0, 32.805104], [0.000149, -0.002118, 40.743101], [2.943264, 2.942434, 24.850617], [2.94, 2.94, 32.805104], [2.939754, 2.936219, 40.74584], [2.957858, 2.943336, 0.035287], [0.000727, -0.001201, 28.826563], [0.0, 0.0, 36.774929], [0.000583, -0.015494, 44.706065], [2.940298, 2.937963, 28.826985], [2.94, 2.94, 36.774929], [2.940574, 2.933777, 44.718952], [2.973516, 5.727902, 26.83731], [2.972903, 5.73047, 34.790017], [2.973342, 5.723458, 42.729684], [5.848065, 2.78211, 26.838404], [5.847097, 2.79047, 34.790017], [5.847557, 2.782668, 42.730211], [2.915699, 0.154596, 22.872328], [2.907072, 0.149441, 30.815547], [2.907097, 0.14953, 38.759842], [2.926869, 0.11948, 46.680942], [0.032855, 3.089639, 30.816172], [0.032903, 3.08953, 38.759842], [0.032886, 3.049321, 46.719931]]}}, "run_times": ["r²SCAN relaxation of a strained layer in the DFT code, 4 runs (20 atoms): 30 to 104 s each on 16 vCPUs (AMD EPYC, Intel Xeon).", "r²SCAN bands and permittivity of a strained layer in the DFT code, 2 runs (20 atoms): 61 to 72 s each on 16 vCPUs (AMD EPYC).", "r²SCAN, HSE06, dielectric-dependent hybrid and spin–orbit levels of a strained layer in the DFT code, 2 runs (20 atoms): 147 to 184 s each on 16 vCPUs (AMD EPYC).", "r²SCAN relaxation of the superlattice (120 atoms): 212 s on 16 vCPUs (AMD EPYC)."]}